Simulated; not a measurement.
{"formula": "Ba3BiIr2O9", "space_group": "C2/c", "property": "effective masses", "method": {"name": "r²SCAN without spin–orbit coupling or phonons, as the bare bands' conductivity masses, averaged over each edge's carriers at 300 K", "program": "The DFT code and BoltzTraP2 26.3.1", "known_error": "Our tests don't cover masses that fail their checks, or that are from a gap under 0.1 eV."}, "notes": ["Carrier masses, by BoltzTraP2 on the DFT code's bands in r²SCAN without spin–orbit coupling, whose gap is 0.09 eV. They are averaged over the carriers in all of a band edge's valleys at 300 K, with one relaxation time. Below, k is in the reciprocal axes of the conventional cell. The figures in these notes are only a guide, and aren't given as values.", "Values are capped at 50 mₑ. A heavier mass is only rough, and the interpolation's noise can make it far too light.", "The remaining notes are on the crystal's structure and ground state.", "r²SCAN can choose the wrong magnetic order, or give one to a crystal that really has none."], "caution": "Some of these results are doubtful; see the notes after them.", "structure": {"cell": {"a": 5.988, "b": 10.214, "c": 14.777, "beta": 92.25}, "sites": [["Ba", "4e", 0, 0.0056, 0.25], ["Ba", "8f", 0.0077, 0.3338, 0.5931], ["Bi", "4a", 0, 0, 0], ["Ir", "8f", 0.0158, 0.3354, 0.1665], ["O", "4e", 0, 0.4931, 0.25], ["O", "8f", 0.0384, 0.1735, 0.0955], ["O", "8f", 0.1948, 0.4039, 0.4277], ["O", "8f", 0.232, 0.0928, 0.9], ["O", "8f", 0.2422, 0.2676, 0.2619]], "relaxed_in": "r²SCAN", "starting_structure": "a measured one from the Crystallography Open Database"}, "values": {"electron_mass_mₑ": null, "hole_mass_mₑ": null}, "ground_state": {"method": "r²SCAN", "program": "dft", "energy_above_hull_meV_per_atom": 7, "magnetic_order": "antiferromagnetic"}, "notes_on_the_results": {"notes": ["Electrons, whose edge lies at a point near k = (0.38, 0, 0.4): 0.91 mₑ along b, 5.90 along a and 54 normal to the ab plane, with a harmonic mean of 2.34. Their density-of-states mass, with all bands and valleys, is 4.08 mₑ. At the edge's own wavevector, the next band of its spin lies 0.54 eV higher. Among the states within 0.1 eV of the edge, that vertical distance falls to about 0.35 eV.", "Holes, whose edge lies at a point near k = (0.42, 0, 0.01): 2.11 mₑ along b, 3.61 at 40° from a and 4.07 at 40° from the normal to the ab plane, with a harmonic mean of 3.01. Their density-of-states mass, with all bands and valleys, is 5.43 mₑ. At the edge's own wavevector, the next band of its spin lies 0.22 eV lower. Among the states within 0.1 eV of the edge, that vertical distance falls to about 0.01 eV.", "With a gap under 0.1 eV the masses are unsure, since a slight error in the levels could close it, or change a light mass greatly.", "The remaining notes are on the crystal's structure and ground state.", "In r²SCAN, a gap as narrow as this crystal's is often half the real one, or less."]}, "run_times": {"this_property": ["r²SCAN single point with band energies, 6 runs (30 atoms, 96 k-points, spin-polarised): from 41 s (bands at 2 k-points) to 4.8 min (bands at 320 k-points) on 16 vCPUs (AMD EPYC), summing to 18 min.", "BoltzTraP2, band interpolation and Boltzmann transport (30 atoms, 16 bands, 527 irreducible k-points): 8 s on 4 vCPUs (Intel Xeon).", "Together these used 4.7 vCPU-hours."]}}